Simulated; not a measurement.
{"formula": "CaV(PO4)2", "space_group": "C2/m", "property": "electronic permittivity and Born charges", "method": {"name": "HSE06 perturbation theory, with the ions held, on the structure from r²SCAN+U (U = 1 eV on V), in its magnetic order and averaged over that order's domains", "program": "dft", "known_error": "In our tests of HSE06 on 15 magnetic insulators, beside four in which it gave no value or didn't finish, the electronic permittivity was typically 6% from the measured one, and no crystal's mean error was much over 10%, except in two compounds of Eu, whose values were 20 and 51% too high."}, "notes": ["The indices and the reflectance, at normal incidence, hold well below the gap and above the vibrations, and the polarisability is by Clausius and Mossotti's relation. A single permittivity is a mean over directions, and the single index and the reflectance follow from the mean electronic permittivity. The principal indices are listed lowest first, and the birefringence is their spread.", "Tensors have x along a and y in the plane of a and b, and a Born tensor is that of the atom at its site's listed position, with a row for each direction of the field. An element's sites are numbered in the structure's order.", "The structure's stability wasn't tested in HSE06.", "The remaining notes are on the crystal's structure and ground state.", "r²SCAN+U can choose the wrong magnetic order, or give one to a crystal that really has none.", "A U can give moments to a compound with one d electron that really has none, as it does the metal SrVO₃, and VO₂, whose ions really pair."], "structure": {"cell": {"a": 7.852, "b": 5.22, "c": 7, "beta": 92.86}, "sites": [["Ca", "2a", 0, 0, 0], ["V", "2c", 0, 0, 0.5], ["P", "4i", 0.3641, 0, 0.7261], ["O", "4i", 0.2298, 0, 0.5554], ["O", "4i", 0.2889, 0, 0.9186], ["O", "8j", 0.0266, 0.2554, 0.2953]], "relaxed_in": "r²SCAN+U (U = 1 eV on V)", "starting_structure": "a calculated one from the Open Quantum Materials Database"}, "values": {"electronic_permittivity": 3.38, "refractive_index": 1.84, "principal_refractive_indices": [1.765, 1.823, 1.921], "birefringence": 0.156, "reflectance_below_the_gap": 0.087, "electronic_polarisability_Å3_per_formula_unit": 15.1, "electronic_permittivity_tensor": [[3.66, 0, 0.12], [0, 3.32, 0], [0.12, 0, 3.14]], "born_charges_e": [{"site": "Ca", "mean": 2.58, "tensor": [[2.41, 0, 0.17], [0, 2.2, 0], [-0.35, 0, 3.14]]}, {"site": "V", "mean": 5.22, "tensor": [[6.68, 0, -0.92], [0, 5.06, 0], [1.11, 0, 3.91]]}, {"site": "P", "mean": 4.29, "tensor": [[4.63, 0, 1.22], [0, 4.71, 0], [-0.29, 0, 3.54]]}, {"site": "O1", "mean": -2.27, "tensor": [[-4.13, 0, -1.48], [0, -1.13, 0], [-1.15, 0, -1.54]]}, {"site": "O2", "mean": -1.75, "tensor": [[-1.78, 0, 0.13], [0, -1.36, 0], [0.6, 0, -2.12]]}, {"site": "O3", "mean": -2.09, "tensor": [[-1.64, -1.03, 0.26], [-0.84, -2.92, 0.78], [0.23, 0.59, -1.7]]}]}, "ground_state": {"method": "r²SCAN+U", "program": "dft", "energy_above_hull_meV_per_atom": 0, "magnetic_order": "antiferromagnetic"}, "run_times": {"this_property": ["HSE06 single point (24 atoms, 16 k-points, spin-polarised): 6.2 min on 16 vCPUs (AMD EPYC).", "HSE06 DFPT permittivity and Born charges with their ground state (24 atoms, 16 k-points, further k-points of its own for the field's response, spin-polarised): 5.5 min on 32 vCPUs (AMD EPYC).", "Together these used 4.6 vCPU-hours."]}}